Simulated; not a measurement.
{"formula": "SrMgCu", "space_group": "C2/m", "property": "electric field gradients and quadrupole couplings", "method": {"name": "r²SCAN", "program": "dft", "known_error": "In our tests on 74 crystals, 83 quadrupole couplings of various elements lay typically 10% from the measured ones, and within 25% four times in five, though small ones can be far off."}, "notes": ["The gradients are for atoms at rest. Vzz is the tensor's principal value of largest size. A coupling is the size of eQVzz/h, for the isotope's tabulated quadrupole moment Q (Stone, IAEA, INDC(NDS)-0833, 2021)."], "caution": "Some of these results are doubtful; see the notes after them.", "structure": {"cell": {"a": 13.425, "b": 4.262, "c": 5.831, "beta": 102.73}, "sites": [["Sr", "4i", 0.1267, 0, 0.3131], ["Mg", "4i", 0.4032, 0, 0.2081], ["Cu", "4i", 0.2258, 0, 0.8895]], "relaxed_in": "r²SCAN", "starting_structure": "a calculated one from the Alexandria database"}, "values": {"sites": {"Sr": {"Vzz_1e21_V_per_m2": -3.26, "asymmetry": 0.33, "isotope": "87Sr", "quadrupole_coupling_size_MHz": 24.1, "highest_NQR_line_MHz": 3.98}, "Mg": {"Vzz_1e21_V_per_m2": 1.2, "asymmetry": 0.8, "isotope": "25Mg", "quadrupole_coupling_size_MHz": 5.8, "highest_NQR_line_MHz": 1.59}, "Cu": {"Vzz_1e21_V_per_m2": 3.94, "asymmetry": 0.48, "Vzz_axis": "at 75° to its shortest bond (to Cu)", "isotope": "63Cu", "quadrupole_coupling_size_MHz": 21.0, "highest_NQR_line_MHz": 10.9}}}, "ground_state": {"method": "r²SCAN", "program": "dft", "energy_above_hull_meV_per_atom": 42, "magnetic_order": "none"}, "notes_on_the_results": {"notes": ["By Löwdin's projections, Cu's d orbitals hold 9.82 electrons, and dxy + dx²−y² − (dxz + dyz)/2 − dz² is 0.00, with z along the axis of Vzz. These counts move charge from anions to cations, so they compare only between sites with like neighbours, and to about 0.03 electron. A positive imbalance makes Vzz more positive, but uneven p orbitals, which aren't counted, often outweigh it.", "At Sr and Mg, a coarser mesh of k-points may change the gradient by up to a quarter, or by 0.04 × 10²¹ V/m² where it is small."]}, "run_times": {"this_property": ["r²SCAN single point with electric field gradients, 2 runs (6 atoms): 13 s (1,280 k-points) and 25 s (2,520 k-points) on 16 vCPUs (AMD EPYC).", "r²SCAN single point (6 atoms, 588 k-points): 29 s on 4 vCPUs (AMD EPYC).", "Together these used 12 vCPU-minutes."]}}